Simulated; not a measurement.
{"material": "CuS₂ on O-terminated diamond(110)", "family": "contacts to diamond", "design": {"semiconductor": "diamond", "face": "(110)", "contact": "CuS2", "termination": "O"}, "name": "CuS₂ on O-terminated diamond(110)", "semiconductor": "diamond", "semiconductor_face": "(110)", "contact": "CuS2", "contact_structure": "relaxed from COD 9000742", "contact_space_group": "Pa-3", "spin": "none, so any magnetic order is left out", "terminating_element": "O", "segregated_element": null, "method": "Periodic cells of alternating semiconductor and contact, each with two interfaces and its own orientation of the contact, which takes the strain. The learned potential PET-MAD chose each cell's endings and arrangement. Our DFT code then relaxed all but the semiconductor's middle in r²SCAN (PAW, 480 eV). A barrier joins r²SCAN's Fermi level to the bulk's HSE06 band edges through the electrostatic potential in that middle, with spin–orbit coupling in the valence edge. It and the interface energy are means of the cell's two interfaces. The interface energy is against the bulk semiconductor and the strained contact, whose strain energy is the learned potential's, at the chemical potentials given, which are in the middle of any range that is left free, and against the pure element for any added atoms. That with no reservoir has each cell at the potentials that favour it least, of those that the two crystals allow. A relaxation has settled once its forces are under 0.12 eV/Å and the next step promises under 0.03 eV, or once they are under 0.35 eV/Å and two steps have gained under 0.03 eV.", "check_against_measurements": {"summary": "This method failed its comparison with measurements on such contacts. Against published hole barriers of 38 contacts on bare or terminated diamond, it was 0.62 eV off (root mean square), and 0.31 eV too high on average. The difference between two contacts or terminations was 0.66 eV off, which ties with the 0.67 eV of predicting none. Compounds and interface energies are unchecked. That comparison came before terminated faces were made to keep their order, and a rerun of most of those cases was no better. The calculated gap is 5.30 eV, against a measured 5.47 (as quoted by Baumann and Nemanich, Journal of Applied Physics 83, 2072, 1998). So these values are this method's, and aren't known to be a real contact's.", "properties": {}}, "notes": ["with one cell, the barrier is that of the arrangement found, and another search could give a different one", "every interface is clean and at 0 K; the search lets the outer 3 to 4 Å of each crystal mix, which for a reactive metal can take up most or all of the contact, as that may be only 11 Å thick", "the search is short and can miss the lowest arrangement, and the barriers have no image lowering or band bending", "the k-mesh is shifted to leave out the zone's centre, so states at a band's very edge aren't sampled; a negative barrier means that the Fermi level lies in the band, and its size is rough", "VASP supplied the band edges' small steps from the k-mesh to the true extrema, and the spin–orbit shift", "each face has one terminating atom for each of its outer atoms, and the search favoured arrangements that keep that layer on it under the contact"], "electron_barrier_eV": 1.99, "hole_barrier_eV": 3.31, "hse06_band_gap_eV": 5.3, "interface_energy_J_per_m2": 2.43, "interface_energy_with_no_reservoir_J_per_m2": 2.43, "values_are": "means over the cells", "cells_without_a_result": 0, "barrier_standard_error_eV": 0.52, "barrier_standard_error_is": "from the 0.52 eV by which such a contact's cells usually scatter", "chemical_potentials_against_the_elements_eV": {"C": 0.0, "Cu": -0.28, "S": -0.14}, "cells": [{"contact_face": "(110)", "contact_strains_percent": [6.6, 6.6], "area_angstrom2": 53.8, "formula": "C180Cu14O24S28", "electron_barrier_eV": 1.99, "hole_barrier_eV": 3.31, "interface_energy_J_per_m2": 2.43, "k_mesh": [4, 4, 1], "largest_force_eV_per_angstrom": 0.307, "relaxation_settled": true, "thickest_mixed_layer_angstrom": 0.0, "contact_atoms": 42, "contact_atoms_over_3.6_angstrom_from_the_semiconductors": 42, "structure_from_the_learned_potential": {"lattice_angstrom": [[5.035, 3.561, 0.0], [-5.035, 7.121, 0.0], [-0.152, 4.076, 39.32]], "species": ["S", "Cu", "Cu", "S", "Cu", "S", "Cu", "S", "S", "S", "S", "O", "O", "O", "O", "O", "O", "O", "O", "O", "O", "O", "O", "C", "C", "C", "C", "C", "C", "C", "C", "C", "C", "C", "C", "C", "C", "C", "C", "C", "C", "C", "C", "C", "C", "C", "C", "C", "C", "C", "C", "C", "C", "C", "C", "C", "C", "C", "C", "C", "C", "C", "C", "C", "C", "C", "C", "C", "C", "C", "C", "C", "C", "C", "C", "C", "C", "C", "C", "C", "C", "C", "C", "C", "C", "C", "C", "C", "C", "C", "C", "C", "C", "C", "C", "C", "C", "C", "C", "C", "C", "C", "C", "C", "C", "C", "C", "C", "C", "C", "C", "C", "C", "C", "C", "C", "C", "C", "C", "C", "C", "C", "C", "C", "C", "C", "C", "C", "C", "C", "C", "C", "C", "C", "C", "C", "C", "C", "C", "C", "C", "C", "C", "C", "C", "C", "C", "C", "C", "C", "C", "C", "C", "C", "C", "C", "C", "C", "C", "C", "C", "C", "C", "C", "C", "C", "C", "C", "C", "C", "C", "C", "C", "C", "C", "C", "C", "C", "C", "C", "C", "C", "C", "C", "C", "C", "C", "C", "C", "C", "C", "C", "C", "C", "C", "C", "C", "C", "C", "C", "C", "C", "C", "O", "O", "O", "O", "O", "O", "O", "O", "O", "O", "O", "O", "S", "S", "S", "S", "S", "Cu", "S", "Cu", "Cu", "S", "S", "S", "S", "Cu", "Cu", "S", "Cu", "S", "S", "S", "Cu", "Cu", "S", "S", "S", "S", "Cu", "Cu", "S", "S", "S"], "cartesian_positions_angstrom": [[-3.045, 4.267, -16.761], [-1.585, 6.461, -16.66], [1.359, 2.506, -16.416], [0.038, 8.484, -16.532], [-0.975, 3.296, -15.661], [-1.254, 1.113, -15.304], [-4.93, 6.496, -14.982], [2.128, 2.029, -14.308], [-1.241, 6.376, -14.411], [-0.865, 4.515, -13.843], [-3.246, 7.242, -13.754], [1.08, 8.724, -10.824], [0.205, 9.962, -10.829], [1.067, 1.61, -10.825], [0.181, 6.399, -10.833], [0.193, 2.85, -10.821], [1.062, 5.161, -10.83], [-1.336, 8.041, -10.53], [2.591, 3.537, -10.523], [-1.32, 4.47, -10.525], [3.705, 4.474, -10.532], [-2.444, 3.537, -10.534], [-2.45, 7.103, -10.521], [-3.754, 5.407, -9.42], [-0.01, 9.722, -9.426], [1.277, 1.852, -9.423], [-0.016, 2.602, -9.421], [-0.016, 6.164, -9.428], [1.275, 5.408, -9.428], [2.561, 2.7, -9.36], [-1.297, 5.313, -9.369], [2.562, 6.255, -9.376], [3.74, 5.308, -9.368], [-2.474, 6.261, -9.364], [-1.296, 8.876, -9.368], [1.275, 7.986, -8.217], [-3.762, 7.997, -8.219], [5.031, 3.578, -8.22], [-0.011, 7.137, -8.22], [-0.01, 3.577, -8.215], [1.268, 4.432, -8.221], [-1.267, 4.445, -8.143], [2.528, 3.57, -8.134], [-2.505, 3.554, -8.142], [-1.266, 8.009, -8.14], [3.775, 4.448, -8.135], [-2.509, 7.124, -8.136], [1.26, 8.904, -6.938], [1.264, 1.778, -6.933], [0.001, 9.788, -6.937], [1.255, 5.336, -6.936], [0.005, 6.229, -6.936], [0.008, 2.663, -6.936], [-1.258, 8.902, -6.902], [-1.251, 5.337, -6.906], [2.516, 2.671, -6.899], [-1.254, 1.78, -6.898], [-2.512, 6.225, -6.902], [2.513, 6.222, -6.904], [0.01, 7.12, -5.669], [1.255, 4.449, -5.669], [-3.78, 8.008, -5.668], [-5.035, 7.12, -5.672], [0.003, 3.558, -5.673], [1.262, 8.013, -5.669], [-2.516, 7.125, -5.659], [2.513, 3.559, -5.648], [3.776, 4.447, -5.653], [-1.255, 4.449, -5.655], [-1.249, 8.01, -5.654], [2.518, 7.117, -5.657], [-0.001, 6.229, -4.405], [1.258, 5.342, -4.406], [1.258, 1.781, -4.406], [0.004, 9.792, -4.406], [0.001, 2.67, -4.406], [-2.515, 6.237, -4.405], [-3.773, 5.345, -4.405], [2.519, 2.667, -4.398], [-1.257, 1.778, -4.402], [-1.26, 5.338, -4.402], [-1.254, 8.9, -4.401], [2.518, 6.231, -4.401], [-2.518, 7.121, -3.147], [1.259, 8.011, -3.147], [2.518, 3.561, -3.147], [-3.777, 8.011, -3.147], [0.0, 3.561, -3.147], [3.777, 4.451, -3.147], [0.0, 7.121, -3.147], [-1.259, 4.451, -3.147], [0.0, 0.0, -3.147], [-1.259, 8.011, -3.147], [-2.518, 3.561, -3.147], [1.259, 4.451, -3.147], [-1.259, 8.902, -1.888], [-2.518, 6.231, -1.888], [3.777, 5.341, -1.888], [2.518, 2.67, -1.888], [1.259, 5.341, -1.888], [0.0, 2.67, -1.888], [-3.777, 5.341, -1.888], [0.0, 6.231, -1.888], [1.259, 1.78, -1.888], [0.0, 9.792, -1.888], [-1.259, 5.341, -1.888], [2.518, 6.231, -1.888], [0.0, 0.0, -0.629], [-1.259, 8.011, -0.629], [0.0, 3.561, -0.629], [3.777, 4.451, -0.629], [-2.518, 3.561, -0.629], [1.259, 4.451, -0.629], [-2.518, 7.121, -0.629], [1.259, 8.011, -0.629], [2.518, 3.561, -0.629], [1.259, 0.89, -0.629], [0.0, 7.121, -0.629], [-1.259, 4.451, -0.629], [1.259, 1.78, 0.629], [0.0, 9.792, 0.629], [1.259, 5.341, 0.629], [0.0, 2.67, 0.629], [-1.259, 5.341, 0.629], [2.518, 6.231, 0.629], [-1.259, 8.902, 0.629], [-2.518, 6.231, 0.629], [-1.259, 1.78, 0.629], [2.518, 2.67, 0.629], [-3.777, 5.341, 0.629], [0.0, 6.231, 0.629], [2.518, 3.561, 1.888], [1.259, 0.89, 1.888], [-2.518, 3.561, 1.888], [1.259, 4.451, 1.888], [0.0, 7.121, 1.888], [-1.259, 4.451, 1.888], [0.0, 0.0, 1.888], [-1.259, 8.011, 1.888], [0.0, 3.561, 1.888], [3.777, 4.451, 1.888], [-2.518, 7.121, 1.888], [1.259, 8.011, 1.888], [-1.259, 1.78, 3.147], [2.518, 2.67, 3.147], [-1.259, 5.341, 3.147], [2.518, 6.231, 3.147], [-3.777, 5.341, 3.147], [0.0, 6.231, 3.147], [1.259, 1.78, 3.147], [0.0, 9.792, 3.147], [1.259, 5.341, 3.147], [0.0, 2.67, 3.147], [-1.259, 8.902, 3.147], [-2.518, 6.231, 3.147], [-2.523, 3.561, 4.397], [-2.521, 7.12, 4.399], [2.518, 3.557, 4.398], [3.777, 4.453, 4.398], [-1.256, 4.45, 4.396], [-1.255, 8.009, 4.395], [0.002, 7.118, 4.412], [-3.78, 8.012, 4.412], [1.252, 8.008, 4.408], [0.001, 0.003, 4.41], [1.261, 4.45, 4.413], [0.005, 3.562, 4.411], [-1.252, 1.789, 5.641], [2.515, 6.228, 5.644], [2.523, 2.669, 5.646], [-1.264, 5.342, 5.643], [-2.53, 6.227, 5.646], [-1.256, 8.896, 5.646], [-0.005, 6.228, 5.676], [-3.787, 5.337, 5.676], [-0.003, 9.79, 5.674], [0.01, 2.67, 5.676], [1.253, 5.345, 5.678], [1.265, 1.785, 5.676], [3.769, 4.45, 6.875], [-1.27, 4.452, 6.882], [-2.509, 3.563, 6.88], [2.527, 3.565, 6.88], [-1.277, 8.007, 6.883], [-2.519, 7.125, 6.878], [1.271, 4.432, 6.96], [5.023, 3.579, 6.958], [-0.017, 7.145, 6.956], [1.269, 7.989, 6.96], [-0.014, 3.584, 6.956], [-3.771, 7.996, 6.957], [2.554, 6.255, 8.108], [3.734, 5.311, 8.106], [2.557, 2.696, 8.105], [-2.482, 6.26, 8.106], [-1.303, 5.318, 8.108], [-1.3, 8.873, 8.111], [-0.019, 6.168, 8.16], [1.268, 5.409, 8.165], [-0.02, 9.726, 8.164], [-3.766, 5.412, 8.162], [1.269, 1.853, 8.162], [-0.022, 2.604, 8.158], [2.582, 3.536, 9.263], [3.707, 4.466, 9.262], [-2.452, 3.535, 9.266], [-2.453, 7.096, 9.266], [-1.327, 4.469, 9.26], [-1.329, 8.03, 9.266], [0.183, 6.41, 9.563], [1.059, 5.162, 9.569], [1.064, 8.72, 9.567], [0.194, 9.974, 9.566], [1.062, 1.614, 9.568], [0.18, 2.854, 9.561], [-1.687, 6.132, 12.256], [-0.411, 7.542, 12.745], [1.458, 6.699, 13.285], [4.619, 5.058, 13.083], [0.656, 3.173, 13.229], [-2.437, 4.895, 13.946], [2.549, 2.724, 13.845], [0.285, 7.345, 15.126], [3.586, 4.381, 15.07], [-1.678, 6.016, 15.678], [-0.148, 9.423, 16.032], [-0.105, 2.26, 16.245], [1.626, 6.589, 16.971], [-1.28, 4.079, 16.762], [-3.313, 6.732, 17.124], [1.91, 4.584, 16.655], [-0.584, 6.704, 17.714], [-1.368, 8.837, 17.603], [0.199, 1.166, 18.025], [-2.977, 5.537, 19.202], [2.751, 3.612, 18.61], [1.082, 7.031, 19.531], [-1.002, 4.871, 18.983], [1.022, 2.289, 19.497], [2.526, 5.382, 20.1], [-0.396, 9.58, 21.154], [-3.176, 6.533, 21.237], [-0.577, 3.362, 20.914], [-0.394, 7.516, 21.383], [1.561, 4.614, 21.777], [-2.238, 4.573, 22.243]]}, "structure_relaxed_in_r2scan": {"lattice_angstrom": [[5.035, 3.561, 0.0], [-5.035, 7.121, 0.0], [-0.126, 3.98, 39.429]], "species": ["S", "Cu", "Cu", "S", "Cu", "S", "Cu", "S", "S", "S", "S", "O", "O", "O", "O", "O", "O", "O", "O", "O", "O", "O", "O", "C", "C", "C", "C", "C", "C", "C", "C", "C", "C", "C", "C", "C", "C", "C", "C", "C", "C", "C", "C", "C", "C", "C", "C", "C", "C", "C", "C", "C", "C", "C", "C", "C", "C", "C", "C", "C", "C", "C", "C", "C", "C", "C", "C", "C", "C", "C", "C", "C", "C", "C", "C", "C", "C", "C", "C", "C", "C", "C", "C", "C", "C", "C", "C", "C", "C", "C", "C", "C", "C", "C", "C", "C", "C", "C", "C", "C", "C", "C", "C", "C", "C", "C", "C", "C", "C", "C", "C", "C", "C", "C", "C", "C", "C", "C", "C", "C", "C", "C", "C", "C", "C", "C", "C", "C", "C", "C", "C", "C", "C", "C", "C", "C", "C", "C", "C", "C", "C", "C", "C", "C", "C", "C", "C", "C", "C", "C", "C", "C", "C", "C", "C", "C", "C", "C", "C", "C", "C", "C", "C", "C", "C", "C", "C", "C", "C", "C", "C", "C", "C", "C", "C", "C", "C", "C", "C", "C", "C", "C", "C", "C", "C", "C", "C", "C", "C", "C", "C", "C", "C", "C", "C", "C", "C", "C", "C", "C", "C", "C", "C", "O", "O", "O", "O", "O", "O", "O", "O", "O", "O", "O", "O", "S", "S", "S", "S", "S", "Cu", "S", "Cu", "Cu", "S", "S", "S", "S", "Cu", "Cu", "S", "Cu", "S", "S", "S", "Cu", "Cu", "S", "S", "S", "S", "Cu", "Cu", "S", "S", "S"], "cartesian_positions_angstrom": [[-3.034, 4.294, -16.85], [-1.696, 6.332, -16.758], [1.328, 2.499, -16.408], [0.068, 8.528, -16.573], [-1.115, 3.232, -15.748], [-1.319, 1.066, -15.263], [-4.837, 6.566, -15.053], [2.172, 1.995, -14.356], [-1.161, 6.399, -14.537], [-0.653, 4.543, -14.028], [-3.184, 7.213, -13.79], [1.05, 8.715, -10.832], [0.213, 9.98, -10.832], [1.058, 1.586, -10.835], [0.215, 6.418, -10.832], [0.22, 2.851, -10.828], [1.054, 5.156, -10.831], [-1.321, 8.031, -10.516], [2.573, 3.542, -10.521], [-1.322, 4.47, -10.517], [3.713, 4.47, -10.517], [-2.463, 3.543, -10.526], [-2.46, 7.102, -10.518], [-3.762, 5.405, -9.432], [-0.008, 9.728, -9.432], [1.271, 1.843, -9.435], [-0.009, 2.607, -9.428], [-0.007, 6.167, -9.432], [1.273, 5.405, -9.431], [2.556, 2.699, -9.38], [-1.294, 5.312, -9.376], [2.556, 6.265, -9.381], [3.739, 5.315, -9.377], [-2.478, 6.261, -9.377], [-1.294, 8.875, -9.376], [1.272, 7.994, -8.223], [-3.761, 7.995, -8.223], [5.025, 3.578, -8.222], [-0.011, 7.137, -8.223], [-0.011, 3.578, -8.219], [1.274, 4.434, -8.221], [-1.265, 4.451, -8.142], [2.528, 3.56, -8.144], [-2.508, 3.562, -8.142], [-1.266, 8.01, -8.142], [3.77, 4.452, -8.142], [-2.508, 7.12, -8.141], [1.26, 8.901, -6.941], [1.26, 1.777, -6.938], [0.003, 9.791, -6.941], [1.259, 5.341, -6.94], [0.002, 6.232, -6.94], [0.003, 2.668, -6.939], [-1.256, 8.902, -6.908], [-1.256, 5.342, -6.906], [2.518, 2.667, -6.909], [-1.258, 1.782, -6.906], [-2.517, 6.229, -6.906], [2.517, 6.231, -6.907], [0.004, 7.121, -5.672], [1.256, 4.45, -5.673], [-3.778, 8.008, -5.67], [-5.034, 7.121, -5.673], [0.003, 3.559, -5.671], [1.259, 8.01, -5.673], [-2.517, 7.12, -5.657], [2.514, 3.558, -5.659], [3.778, 4.449, -5.657], [-1.255, 4.45, -5.657], [-1.254, 8.012, -5.657], [2.517, 7.12, -5.656], [0.001, 6.231, -4.408], [1.257, 5.341, -4.409], [1.259, 1.781, -4.409], [0.003, 9.791, -4.409], [0.001, 2.669, -4.408], [-2.519, 6.232, -4.403], [-3.777, 5.34, -4.409], [2.518, 2.671, -4.403], [-1.258, 1.779, -4.403], [-1.258, 5.34, -4.403], [-1.257, 8.901, -4.403], [2.516, 6.23, -4.402], [-2.518, 7.121, -3.147], [1.259, 8.011, -3.147], [2.518, 3.561, -3.147], [-3.777, 8.011, -3.147], [0.0, 3.561, -3.147], [3.777, 4.451, -3.147], [0.0, 7.121, -3.147], [-1.259, 4.451, -3.147], [0.0, 0.0, -3.147], [-1.259, 8.011, -3.147], [-2.518, 3.561, -3.147], [1.259, 4.451, -3.147], [-1.259, 8.902, -1.888], [-2.518, 6.231, -1.888], [3.777, 5.341, -1.888], [2.518, 2.67, -1.888], [1.259, 5.341, -1.888], [0.0, 2.67, -1.888], [-3.777, 5.341, -1.888], [0.0, 6.231, -1.888], [1.259, 1.78, -1.888], [0.0, 9.792, -1.888], [-1.259, 5.341, -1.888], [2.518, 6.231, -1.888], [0.0, 0.0, -0.629], [-1.259, 8.011, -0.629], [0.0, 3.561, -0.629], [3.777, 4.451, -0.629], [-2.518, 3.561, -0.629], [1.259, 4.451, -0.629], [-2.518, 7.121, -0.629], [1.259, 8.011, -0.629], [2.518, 3.561, -0.629], [1.259, 0.89, -0.629], [0.0, 7.121, -0.629], [-1.259, 4.451, -0.629], [1.259, 1.78, 0.629], [0.0, 9.792, 0.629], [1.259, 5.341, 0.629], [0.0, 2.67, 0.629], [-1.259, 5.341, 0.629], [2.518, 6.231, 0.629], [-1.259, 8.902, 0.629], [-2.518, 6.231, 0.629], [-1.259, 1.78, 0.629], [2.518, 2.67, 0.629], [-3.777, 5.341, 0.629], [0.0, 6.231, 0.629], [2.518, 3.561, 1.888], [1.259, 0.89, 1.888], [-2.518, 3.561, 1.888], [1.259, 4.451, 1.888], [0.0, 7.121, 1.888], [-1.259, 4.451, 1.888], [0.0, 0.0, 1.888], [-1.259, 8.011, 1.888], [0.0, 3.561, 1.888], [3.777, 4.451, 1.888], [-2.518, 7.121, 1.888], [1.259, 8.011, 1.888], [-1.259, 1.78, 3.147], [2.518, 2.67, 3.147], [-1.259, 5.341, 3.147], [2.518, 6.231, 3.147], [-3.777, 5.341, 3.147], [0.0, 6.231, 3.147], [1.259, 1.78, 3.147], [0.0, 9.792, 3.147], [1.259, 5.341, 3.147], [0.0, 2.67, 3.147], [-1.259, 8.902, 3.147], [-2.518, 6.231, 3.147], [-2.52, 3.56, 4.399], [-2.52, 7.119, 4.4], [2.515, 3.56, 4.4], [3.779, 4.452, 4.4], [-1.255, 4.451, 4.399], [-1.257, 8.012, 4.399], [0.001, 7.122, 4.412], [-3.778, 8.009, 4.411], [1.256, 8.011, 4.413], [0.002, 0.0, 4.412], [1.256, 4.451, 4.412], [0.003, 3.56, 4.412], [-1.259, 1.783, 5.65], [2.515, 6.231, 5.649], [2.516, 2.67, 5.65], [-1.255, 5.344, 5.647], [-2.52, 6.227, 5.648], [-1.26, 8.902, 5.649], [0.003, 6.234, 5.682], [-3.781, 5.34, 5.682], [-0.002, 9.792, 5.68], [0.002, 2.669, 5.68], [1.258, 5.339, 5.682], [1.259, 1.778, 5.681], [3.77, 4.449, 6.883], [-1.267, 4.454, 6.883], [-2.507, 3.56, 6.886], [2.525, 3.562, 6.884], [-1.268, 8.011, 6.884], [-2.51, 7.12, 6.882], [1.269, 4.433, 6.964], [5.022, 3.573, 6.965], [-0.012, 7.14, 6.965], [1.274, 7.994, 6.965], [-0.016, 3.577, 6.961], [-3.766, 7.992, 6.964], [2.553, 6.263, 8.125], [3.739, 5.316, 8.115], [2.556, 2.7, 8.12], [-2.48, 6.262, 8.12], [-1.297, 5.312, 8.121], [-1.295, 8.871, 8.122], [-0.012, 6.169, 8.173], [1.268, 5.405, 8.172], [-0.007, 9.722, 8.173], [-3.762, 5.4, 8.178], [1.271, 1.844, 8.173], [-0.009, 2.608, 8.172], [2.581, 3.544, 9.259], [3.718, 4.474, 9.256], [-2.466, 3.551, 9.264], [-2.464, 7.105, 9.258], [-1.32, 4.473, 9.264], [-1.319, 8.028, 9.263], [0.209, 6.424, 9.572], [1.047, 5.161, 9.572], [1.058, 8.709, 9.579], [0.218, 9.972, 9.572], [1.048, 1.591, 9.573], [0.214, 2.857, 9.572], [-1.649, 6.218, 12.3], [-0.37, 7.609, 12.841], [1.473, 6.725, 13.358], [4.647, 5.17, 13.217], [0.62, 3.346, 13.313], [-2.393, 4.907, 13.923], [2.609, 3.126, 13.493], [0.27, 7.314, 15.203], [3.563, 4.421, 15.123], [-1.704, 6.02, 15.688], [-0.242, 9.444, 16.046], [-0.145, 2.258, 16.286], [1.583, 6.595, 17.0], [-1.234, 4.117, 16.823], [-3.352, 6.758, 17.127], [1.868, 4.57, 16.692], [-0.627, 6.722, 17.749], [-1.502, 8.813, 17.575], [0.147, 1.136, 18.072], [-3.004, 5.52, 19.247], [2.636, 3.599, 18.61], [1.153, 6.946, 19.42], [-1.028, 4.877, 19.039], [0.934, 2.281, 19.522], [2.51, 5.325, 20.18], [-0.373, 9.405, 21.235], [-3.166, 6.436, 21.326], [-0.615, 3.295, 21.016], [-0.312, 7.358, 21.464], [1.519, 4.519, 21.823], [-2.228, 4.454, 22.351]]}}], "run_times": ["structure search with the learned potential PET-MAD (246 atoms): 1,712 s on 16 vCPUs (AMD EPYC).", "r²SCAN relaxation in our DFT code (246 atoms): 342 s on 16 vCPUs (AMD EPYC).", "r²SCAN single point in our DFT code (246 atoms): 851 s on 16 vCPUs (AMD EPYC)."]}